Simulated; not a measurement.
{"material": "amorphous Ta₅₄Lu₃₅Al₁₁ oxide", "nominal_atomic_percent": {"Al": 3.62, "Lu": 11.51, "O": 67.11, "Ta": 17.76}, "how_its_cells_were_made": "The learned potential PET-MAD-S 1.6 cooled 6 melts of about 101 atoms (starting temperature 4200 to 4500 K) at 93 to 99 K/ps, with its pressure corrected to DFT's, to 45% of their starting temperature, and then to 300 K in a few ps. VASP, in r²SCAN+rVV10 without spin, then relaxed each glass's atoms and volume at 0 K. Springs kept the hot anions from pairing. So fast a quench leaves more disorder than a real glass has, and the composition may really crystallise or unmix.", "cell": "Number 6 of 6. One cell's values scatter about the glass's.", "atoms_in_the_cell": {"Al": 4, "Lu": 12, "O": 69, "Ta": 18}, "structure": {"method": "A learned potential's quench, last relaxed in r²SCAN+rVV10 by our DFT code.", "cubic_cell_side_angstrom": 10.964, "positions_angstrom": {"Al": [[1.15, 2.7, 4.5], [3.14, 4.85, 3.69], [4.34, 8.96, 6.2], [8.53, 3.72, 10.48]], "Lu": [[8.77, 3.99, 6.69], [10.66, 5.53, 9.47], [5.25, 9.81, 0.69], [3.43, 8.33, 3.17], [0.76, 2.96, 1.06], [8.35, 5.3, 3.64], [6.83, 8.7, 3.7], [0.55, 6.24, 4.28], [9.34, 8.87, 9.83], [6.71, 6.66, 0.88], [3.26, 10.61, 8.46], [6.07, 1.98, 9.26]], "O": [[2.74, 8.22, 0.95], [2.37, 4.25, 0.21], [6.87, 6.68, 4.32], [6.11, 2.22, 2.36], [6.92, 4.56, 10.67], [10.57, 8.08, 3.27], [8.29, 7.37, 2.26], [10.85, 4.24, 7.46], [9.12, 6.84, 10.83], [5.44, 8.11, 2.03], [10.16, 3.89, 0.07], [6.15, 0.56, 10.9], [2.59, 6.24, 2.69], [9.71, 6.19, 5.47], [1.39, 0.71, 7.77], [7.96, 2.1, 10.49], [4.8, 1.87, 4.88], [7.68, 9.46, 0.22], [9.51, 0.09, 10.45], [6.35, 10.38, 5.13], [8.05, 8.6, 5.56], [10.88, 8.83, 0.72], [4.24, 5.35, 4.9], [1.33, 2.36, 9.67], [4.53, 9.22, 9.71], [3.91, 3.72, 2.67], [4.6, 5.64, 0.93], [3.84, 1.65, 8.97], [8.89, 1.29, 2.08], [5.73, 8.71, 7.28], [6.74, 10.6, 2.38], [1.64, 9.84, 2.82], [8.19, 8.84, 8.04], [0.72, 0.8, 0.66], [7.72, 6.11, 7.17], [1.62, 10.2, 9.87], [10.35, 5.61, 2.58], [8.77, 0.18, 6.62], [3.82, 10.62, 6.4], [10.55, 9.02, 6.09], [9.2, 3.55, 4.56], [1.59, 4.41, 4.37], [3.39, 10.79, 0.94], [3.27, 8.3, 7.48], [6.99, 3.45, 7.88], [4.71, 2.81, 0.11], [8.72, 4.75, 9.02], [2.25, 2.43, 6.03], [6.32, 0.34, 7.98], [10.29, 1.76, 8.19], [1.81, 7.99, 4.72], [4.78, 8.09, 4.79], [0.79, 6.32, 0.36], [2.36, 4.1, 8.2], [4.2, 10.63, 3.65], [10.21, 7.26, 8.32], [0.03, 2.61, 3.03], [4.91, 4.21, 9.06], [2.25, 1.68, 3.55], [7.66, 1.53, 4.49], [10.11, 10.9, 4.28], [5.24, 6.08, 7.49], [10.55, 10.14, 8.38], [3.28, 6.63, 9.76], [10.82, 1.96, 5.69], [1.43, 10.74, 5.42], [6.9, 4.37, 5.36], [6.9, 4.86, 2.17], [6.21, 6.92, 9.69]], "Ta": [[6.67, 5.16, 8.75], [0.51, 9.38, 4.34], [7.9, 0.4, 0.63], [10.66, 0.07, 6.65], [2.73, 6.3, 0.61], [9.46, 1.73, 3.85], [1.1, 2.78, 7.55], [5.36, 3.81, 1.56], [3.35, 3.36, 9.67], [0.21, 0.64, 9.59], [4.57, 7.62, 8.71], [1.71, 10.08, 0.88], [9.11, 7.54, 6.75], [5.85, 5.83, 5.62], [6.06, 0.94, 3.77], [3.23, 0.79, 4.85], [10.1, 7.21, 1.49], [7.17, 10.09, 6.88]]}}, "density": {"method": "The volume that VASP's r²SCAN+rVV10 gave after the learned potential's quench.", "known_error": "It was 4% from the measured density (root mean square) in 45 oxide glasses and dense films.", "g_per_cm3": 8.28}, "thermal_conductivity": {"method": "Calculated by the harmonic theory of Allen and Feldman, in r²SCAN+rVV10 without spin, by our plane-wave PAW DFT code. That relaxed the cell's atoms again at its volume, to 0.003 eV/Å, and found its force constants by perturbation theory, at 500 eV and Γ. They were interpolated to 4×4×4 wavevectors, with the long-ranged forces of the Born charges. A mode's diffusivity sums its couplings to the others by the heat flux, and we gave that sum's delta function a Gaussian's standard deviation of 1.1 meV, which is four spacings of the lower half of the modes. The modes have Bose–Einstein statistics, and the structure is frozen at every temperature. Anharmonicity, the long free paths of sound waves, any electrons' heat and a film's interfaces are left out.", "known_error": "It usually reads low, and it failed its check on films. For about 55 bulk oxide glasses at room temperature, it gave a median 0.8 of the measured value, and 0.65 to 1.1 for eight in ten. About a quarter of those were measured as diffusivities, which we multiplied by our own heat capacities. For 19 oxide and nitride films the median was 0.8 too, but that range was 0.5 to 1.6, and it predicted the changes between one laboratory's films no better than assuming none. In–Zn and In–Ga–Zn oxides read 0.45 to 0.75, and no oxide of Hf or Zr could be checked. Other temperatures are nearly unchecked, and the cold values can be much lower still, as Si₃N₄'s was at 100 K.", "at_300_k_w_per_m_k": 0.753, "along_x_y_and_z_at_300_k_w_per_m_k": [0.762, 0.711, 0.785], "by_temperature_w_per_m_k": {"100 K": 0.375, "150 K": 0.516, "200 K": 0.621, "250 K": 0.697, "300 K": 0.753, "400 K": 0.822, "500 K": 0.862, "600 K": 0.886}}, "dielectric_response": {"method": "Perturbation theory in r²SCAN+rVV10 by our DFT code, on a shifted 2×2×2 mesh, with the ions' part from the harmonic modes at Γ. One soft mode can dominate that part in a cell.", "known_error": "These weren't themselves checked against measurements. In 356 oxide cells both constants were a median 2% above those of a method in VASP, whose static constant erred by about 25% against measured oxides. That one was 1.6 to 1.8 times too high for five of nine films with much La or Zr, and only 0.4 to 0.6 of the four highest measured constants, those of Nb₂O₅, SrTa₂O₆, LaLuO₃ and a bismuth borate.", "electronic_dielectric_constant": 4.24, "static_dielectric_constant": 23.7, "mean_born_charges_e": {"Al": 2.96, "Lu": 3.89, "O": -2.44, "Ta": 6.08}}, "run_times": ["r²SCAN+rVV10 relaxation, perturbation theory with a field and Allen–Feldman sums in our DFT code (103 atoms): 833 s on 16 vCPUs (AMD EPYC)."]}